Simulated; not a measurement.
{"material": "A free film of body-centred tetragonal (P4₂/mnm) GaN with (100) faces, 7 layers of cations thick, at its crystal's own lattice, bare", "series": ["A free film of body-centred tetragonal (P4₂/mnm) GaN with (100) faces, at its crystal's own lattice, bare. What changes is the thickness.", "A free film of a compound in the phase body-centred tetragonal (P4₂/mnm) with (100) faces, 7 layers of cations thick, at its crystal's own lattice, bare. What changes is the compound."], "method": "Plane-wave PAW DFT in VASP 6.6.1, with static nuclei and a 600 eV cutoff, on a neutral periodic film of Ga14N14 with 14 Å of vacuum and a dipole correction. It was cut from the crystal's r²SCAN+rVV10 structure (indexed on a cell of 5.469, 5.469 and 3.188 Å at 90.0°, 90.0° and 90.0°), with a face of 3.188 × 5.469 Å at 90.0°. Energies are on a 3×3 k-mesh that is shifted off Γ. Levels are on a 6×4 one with Γ, which can miss a band's edge, and so are HSE06's energies, as differences from r²SCAN+rVV10's. One-shot HSE06 is HSE06's energy and levels on r²SCAN+rVV10's orbitals, without self-consistency. There is no vibrational energy, substrate or electrode. The learned potential PET-MAD, with an electrostatic term of ours, relaxed 319 arrangements of a face on 2 cuts of the crystal, with the inside held, and then 25 whole films. With its steps, r²SCAN+rVV10 relaxed 1 structure. No larger cell was searched, and no other phase unless the film fell into it. Every atom was free, with no symmetry. The other functionals' values are single points on that structure and on its crystal's. By our own marks, a film keeps its phase if at most a twentieth of its middle layers' bonds break, as few are new, and as vectors they lie within 0.35 Å of the crystal's on average. A bond that moves by over 1.2 Å counts as broken.", "known_errors": ["r²SCAN+rVV10's bare surface energies, as means over Wulff shapes, against 17 measured on oxides, nearly all by calorimetry on powders: 28% off on average (our mark is 25%), and 7 are too large in size; the changes between them are 79% off (mark 50%), and 37 of 49 go the right way. This missed our marks. The measurements disagree too: monoclinic ZrO2 has 3.45 J/m² by its heat of solution (Radha et al., 2009), and 1.93 by that of adsorbing water (Drazin and Castro, 2015).", "r²SCAN+rVV10's shifts of the outer atoms, against 18 from diffraction on TiO2, Al2O3, MgO and ZnO: 64% off on average (our mark is 40%), and 12 are too large in size; 16 of 18 have the right sign. This missed our marks.", "The crystals' ionisation energies in HSE06, one-shot or self-consistent, against 9 from photoemission on oxides and GaN: 7% off on average (our mark is 10%), and 3 are too large in size; the changes between them are 71% off (mark 50%), and 24 of 27 go the right way. This missed our marks.", "A search with twice the effort, from another seed, found a lower form, by over 0.02 J/m², in 0 of 40 bare films that keep their phase. The largest gain was 0.00 J/m², or 0% of their mean surface energy.", "The records give the forms so found, but a film with no such start may have missed as much.", "In PBEsol, Quantum ESPRESSO's energies for each area differ from VASP's by 1.1% on average, in 82 of our bare films.", "On average over the 22 of our bare GaN films that had both, one-shot HSE06 differs from self-consistent HSE06 by 0.2% in the energy for each area, +0.15 eV (+2.4%) in the ionisation energy and -0.00 eV (-0.1%) in the gap."], "thickness_at_the_crystal's_density_nm": 1.91, "r²SCAN+rVV10_phase": "Of the 32 bonds that its middle has as cut, it has broken 0, and it has made 0 new. As vectors they lie 0.02 Å from the crystal's. The coordination there is 4.0. So it keeps its phase.", "energies": {"about": "The film's energy over that of its crystal, for the area of its two faces, so it's their mean.", "surface_energy_J_per_m2": {"r²SCAN+rVV10": 1.49, "r²SCAN": 1.296, "PBEsol": 1.211, "LDA": 1.324, "one-shot HSE06": 1.202, "spread_as_percent_of_the_main_value": 19}, "the_compound's_usual_phase": "wurtzite (P6₃mc)", "the_film's_energy_over_that_phase's_crystal_meV_per_cation": {"r²SCAN+rVV10": 357.6, "r²SCAN": 314.3, "PBEsol": 302.3, "LDA": 330.8, "one-shot HSE06": 290.8}, "its_own_crystal's_part_of_that_meV_per_cation": {"r²SCAN+rVV10": 125.9, "r²SCAN": 112.8, "PBEsol": 114.1, "LDA": 124.9, "one-shot HSE06": 104.0}}, "r²SCAN+rVV10_stress": {"about": "The film's stress beyond its crystal's, as the mean of its two faces. It's positive where a face would shrink, and x is along the cell's first axis.", "surface_stress_N_per_m": {"xx": -1.41, "yy": -1.44, "xy": 0.01}}, "levels_eV": {"the_top's_vacuum_over_the_bottom's": {"r²SCAN+rVV10": 0.0, "r²SCAN": 0.0, "PBEsol": 0.0, "LDA": 0.0}, "about_the_edges": "Against the vacuum beside each face. The film's own edges are its last filled and first empty levels, wherever in the film they lie. The crystal's edges are those of the bulk, placed by the mean potential at the middle layers' cations, so they leave out surface states and confinement.", "the_film's_own_edges": {"r²SCAN+rVV10": {"top": {"ionisation_energy": 5.85, "electron_affinity": 3.61}, "bottom": {"ionisation_energy": 5.85, "electron_affinity": 3.61}, "gap": 2.24}, "one-shot HSE06": {"top": {"ionisation_energy": 6.4, "electron_affinity": 3.29}, "bottom": {"ionisation_energy": 6.39, "electron_affinity": 3.29}, "gap": 3.1}}, "the_crystal's_edges": {"r²SCAN+rVV10": {"top": {"ionisation_energy": 5.94, "electron_affinity": 3.67}, "bottom": {"ionisation_energy": 5.94, "electron_affinity": 3.66}, "gap": 2.28}, "one-shot HSE06": {"top": {"ionisation_energy": 6.48, "electron_affinity": 3.33}, "bottom": {"ionisation_energy": 6.48, "electron_affinity": 3.33}, "gap": 3.15}}}, "r²SCAN+rVV10_structure": {"about": "Coordinations are Hoppe's effective ones, with their weighted bond lengths. An anion's charge is Bader's, with its hydrogens'. A face's anions are those down to 1.2 Å under its outer layer of cations.", "space_group_within_0.05_A": "Pmn2_1", "its_cut_leaves_two_like_faces": true, "the_crystal": {"coordination": 4.0, "bond_A": 1.946, "bader_charge_e": 1.63, "anions": ["4 N on 4 cations at 1.95 Å, -1.63 e"]}, "layers_of_cations_from_the_top": {"coordination": [3.4, 3.9, 4.0, 4.0, 4.0, 3.9, 3.4], "bond_A": [1.896, 1.941, 1.944, 1.945, 1.944, 1.941, 1.896], "bader_charge_e": [1.6, 1.63, 1.63, 1.63, 1.63, 1.63, 1.6]}, "spacings_between_them_A": [2.617, 2.706, 2.724, 2.724, 2.707, 2.618], "their_changes_from_the_crystal's_percent": [-4.3, -1.0, -0.4, -0.4, -1.0, -4.3], "each_face's_anions_and_any_foreign_ones_inside": {"top": ["1 N on 3 cations at 1.85 Å, -1.56 e", "1 N on 4 cations at 1.95 Å, -1.61 e"], "bottom": ["1 N on 3 cations at 1.85 Å, -1.56 e", "1 N on 4 cations at 1.95 Å, -1.61 e"]}, "cell_A": [[3.188, 0.0, 0.0], [0.0, 5.469, 0.0], [0.0, 0.0, 30.9]], "fractional_positions": {"N": "0.9899 0.3176 0.7740; 0.4899 0.8161 0.7536; 0.4896 0.1776 0.6876; 0.9896 0.6777 0.6651; 0.9892 0.3150 0.5997; 0.4893 0.8147 0.5768; 0.4891 0.1778 0.5116; 0.9891 0.6778 0.4885; 0.9890 0.3141 0.4233; 0.4889 0.8143 0.4003; 0.4890 0.1766 0.3350; 0.9890 0.6764 0.3124; 0.9893 0.3146 0.2465; 0.4893 0.8160 0.2260", "Ga": "0.9899 0.6464 0.7668; 0.4899 0.1778 0.7541; 0.4897 0.8251 0.6874; 0.9895 0.3153 0.6641; 0.9893 0.6747 0.6006; 0.4892 0.1764 0.5757; 0.4891 0.8164 0.5126; 0.9891 0.3163 0.4875; 0.9889 0.6759 0.4243; 0.4889 0.1740 0.3994; 0.4889 0.8141 0.3359; 0.9890 0.3238 0.3126; 0.9893 0.6763 0.2459; 0.4892 0.1449 0.2332"}}, "run_times": ["a crystal's r²SCAN+rVV10 relaxation in VASP, with steps from PET-MAD (8 atoms): 533 s on 16 vCPUs (AMD EPYC).", "a search of the faces with the learned potential PET-MAD, 3 runs (28 atoms): 68 to 118 s each on 16 vCPUs (AMD EPYC, Intel Xeon).", "a film's r²SCAN+rVV10 relaxation in VASP, with steps from PET-MAD (28 atoms): 517 s on 16 vCPUs (Intel Xeon).", "relaxations with the learned potential PET-MAD (28 atoms): 17 s on 8 vCPUs (AMD EPYC).", "a film's single points in VASP, in r²SCAN+rVV10, r²SCAN, PBEsol and the LDA, with Bader's charges by critic2 (28 atoms): 620 s on 16 vCPUs (Intel Xeon).", "a film's one-shot HSE06 single point in VASP, after one in r²SCAN+rVV10 (28 atoms): 1,448 s on 16 vCPUs (AMD EPYC).", "a crystal's single points in VASP, in r²SCAN+rVV10, r²SCAN, PBEsol and the LDA, with Bader's charges by critic2, 2 runs (4 to 8 atoms): 286 to 343 s each on 8 vCPUs (AMD EPYC).", "a crystal's one-shot HSE06 single point in VASP, after one in r²SCAN+rVV10, 2 runs (8 atoms): 201 to 364 s each on 16 vCPUs (Intel Xeon).", "a crystal's single points in VASP, in r²SCAN+rVV10, r²SCAN, PBEsol and the LDA, with Bader's charges by critic2 (8 atoms): 393 s on 16 vCPUs (AMD EPYC).", "a crystal's r²SCAN+rVV10 relaxation in VASP, with steps from PET-MAD (4 atoms): 391 s on 8 vCPUs (AMD EPYC).", "a crystal's one-shot HSE06 single point in VASP, after one in r²SCAN+rVV10 (4 atoms): 320 s on 8 vCPUs (AMD EPYC)."]}